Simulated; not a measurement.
{"formula": "Hf2Bi", "space_group": "I4/mmm", "property": "magnetic ground state among collinear orders", "method": {"name": "r²SCAN", "program": "dft", "known_error": "On metals with no moment on V to Ni or in an f shell in our tests, it told rightly whether a magnet has a net moment or is an antiferromagnet in 4 of 7, gave moments to 7 of 18 that have no magnetic order, and made weak magnets' moments several times too large. Its competing phases and elements may have used any of our builds. Put on one zero, their energies agreed within 0.13 meV per atom in nine of ten, but about one magnetic run in fifty ended in another state."}, "notes": ["The moments are spins alone, and a site's is that within a sphere whose radius is about 0.4 of its atom's shortest bond.", "The values leave out spin–orbit coupling."], "caution": "Some of these results are doubtful; see the notes after them.", "structure": {"cell": {"a": 3.753, "c": 9.719}, "sites": [["Hf", "4e", 0, 0, 0.3352], ["Bi", "2a", 0, 0, 0]], "relaxed_in": "r²SCAN", "starting_structure": "a calculated one from the Open Quantum Materials Database"}, "values": {"magnetic_order": "antiferromagnetic", "kind_of_order_is_decided_in_this_method": true, "net_moment_μB_per_formula_unit": 0.0, "site_moments_μB": {"Hf": [0.14, -0.14], "Bi": [0.01, -0.01]}, "list_of_orders": [{"order": "the ground state's order (spins opposed in all of the Hf–Hf pairs at 3.13 Å)", "energy_meV_per_magnetic_atom": -0.4}, {"order": "parallel spins", "energy_meV_per_magnetic_atom": 0}]}, "ground_state": {"method": "r²SCAN", "program": "dft", "energy_above_hull_meV_per_atom": 41}, "notes_on_the_results": {"notes": ["By their coarse meshes of k-points, the list's energies can be several meV off.", "The crystal lies 41 meV per atom above another structure of this formula, one from the Materials Project in space group C2/m.", "Spins are opposed in all of the Hf–Hf pairs at 3.13 Å and in none at 3.20 Å. Each spin is spread over several atoms or lies between them. The spin density's absolute value adds up to 0.46 μB per formula unit, and the moments within atomic spheres, without their signs, to 0.29. The state that counts as parallel spins has a net moment of 0.39 μB per formula unit. DFT often gives a metal weak moments that the real one lacks, so this one's may not be real.", "This is the lowest state found from nine collinear starts. The list's distances and energies, per Hf, are from rougher runs with fewer k-points, on the structure relaxed from parallel spins. With the full k-points, and relaxed only where that promised a gain, this state lies 2.9 meV per Hf below parallel spins. Relaxing this order promised next to no gain, so its structure is the one to which the parallel start relaxed. The list leaves out the starts that lost their opposed spins, or that were compared only on other k-points. On the structure relaxed from parallel spins, this order lies 2.9 meV per Hf below them with the full k-points, and 2.8 below them with a finer mesh."]}}